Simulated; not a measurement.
{"property": "adsorption energy", "adsorbate": "SiH3(NMe2)", "adsorbate_name": "(dimethylamino)silane", "adsorbate_formula": "C2H9NSi", "surface": "bare bixbyite Y₂O₃(111)", "series": ["Adsorption of the dimethylaminosilanes on bare bixbyite Y₂O₃(111), changing the number of amino groups", "Adsorption of the monoaminosilanes on bare bixbyite Y₂O₃(111), changing the amino group", "Adsorption of SiH3(NMe2) on bare oxides, changing the oxide", "Adsorption of SiH3(NMe2) on bixbyite Y₂O₃(111), changing how the surface is ended"], "definition": "The energy of the slab with one adsorbate, less those of the relaxed clean slab and the free adsorbate, so that a negative one means binding. It has no zero-point, thermal or spin–orbit term.", "method": "Plane-wave PAW DFT, with a dipole correction and Gaussian smearing of 0.01 eV, extrapolated to none. r²SCAN+rVV10 relaxed the slabs at a cutoff of 570 eV with the Γ point. rev-vdW-DF2, RPBE-D3, HSE06-D3 and ωB97M-V are self-consistent single points on those structures, at 510 eV (570 for ωB97M-V). D3 is the dftd3 library's, with zero damping for RPBE and Becke–Johnson damping for HSE06. The free adsorbate is in a box, at Γ, relaxed from a conformer that the learned potential OrbMol chose. The DFT code's cutoffs are the middle of a smooth edge, and its single points have its search for lower electronic states. The slab's runs have no spin, and that with the adsorbate was tested for a magnetic state.", "slab": "The slab was cut from the bulk crystal, with 3 trilayers, of which the lowest is held. Its back is bare and relaxed. Its cell has 72 O and 48 Y, and one adsorbate on one side, which is 0.52 per nm².", "search": "The learned potential PET-MAD with D3 and another learned potential proposed poses from 240 starts and 48 further moves. DFT took a few steps in 10 trials, and went on to relax 4. The search was for the whole molecule, and didn't look for its reactions, whose products may lie much lower. Starts were put in contact, so a barrier may lie between the gas and a structure here.", "known_errors": "Against 25 measured energies of small molecules on bare MgO, TiO₂ and ZnO, r²SCAN+rVV10 passed our check. It missed them by 0.12 eV on average (20% of their mean), always binding too strongly, and changes between like cases by 0.08 eV (23%). The other methods' errors in the energies were 9% in rev-vdW-DF2, 17% in RPBE-D3, 24% in HSE06-D3 and 19% in ωB97M-V. None of those adsorbates had Si, so this case counts as unchecked. In 76 adsorptions of molecules on silicon and, less often, its oxide and nitride, mostly weak ones, the mean differences from our values corrected to CCSD(T) were 8% (0.05 eV) for r²SCAN+rVV10, 10% for rev-vdW-DF2, 12% for ωB97M-V, 15% for RPBE-D3 and 17% for HSE06-D3. In 70 random cases, two searches that were at least as thorough as this one differed by over 0.05 eV in five (by up to 1.2 eV, or about 50%), and in a sixth only one of them found a minimum with the molecule whole. So a lower structure is missed in a few per cent or more. In 25 cases, 1.3 to 2 times the area moved the energy by 0.02 eV on average (1%), and 0.19 at most. In 27 cases on nine crystalline faces, a slab half as thick again moved it by 0.01 eV on average (1%) and 0.08 at most, but on rutile TiO₂(110) the thickness moved it by up to 0.3 eV (12%).", "adsorption_energy_eV": {"r²SCAN+rVV10": -1.8, "rev-vdW-DF2": -1.46, "RPBE-D3": -1.31, "HSE06-D3": -2.0, "ωB97M-V": -1.84}, "agreement": "The 5 functionals agree on the sign. They span 0.69 eV, or 38% of r²SCAN+rVV10's value.", "log10_of_the_desorption_rate_per_s": {"about": "Only an estimate, which takes the binding energy for the barrier. Its prefactor of 1e16 per second is assumed, and could be off by two or three powers of ten. Each 0.1 eV of error in the energy is about another, and r²SCAN+rVV10 mostly binds too strongly, so the true rate is probably higher, and may lie outside the range. A reaction may come first.", "150 °C": {"r²SCAN+rVV10": -5, "range_over_the_functionals": [-8, 0]}, "300 °C": {"r²SCAN+rVV10": 0, "range_over_the_functionals": [-2, 4]}}, "in_r²SCAN+rVV10": {"geometry": {"about": "A bond here is a distance within 0.4 Å of the sum of two covalent radii, or 0.3 Å with H.", "binding": "Its Si is bonded to 1 O of the surface; 2 of its H are each bonded to 1 Y of the surface; its N is bonded to 1 Y of the surface.", "bonds_to_the_surface": {"adsorbate Si (which had bonds to 3 H and 1 N) to surface O (which had bonds to 3 Y)": {"ang": [1.72], "bond_index_ICOBI": [0.66]}, "adsorbate H (which had bonds to 1 Si) to surface Y (which had bonds to 5 O)": {"ang": [2.17], "bond_index_ICOBI": [0.23]}, "adsorbate N (which had bonds to 2 C and 1 Si) to surface Y (which had bonds to 5 O)": {"ang": [2.67], "bond_index_ICOBI": [0.23]}, "adsorbate H (which had bonds to 1 Si) to surface Y (which had bonds to 6 O)": {"ang": [2.5], "bond_index_ICOBI": [0.09]}}, "height_of_its_lowest_N_over_the_outermost_O_ang": 1.19, "its_most_changed_bonds_free_and_adsorbed_ang": {"Si–N": [[1.717, 1.894]], "Si–H": [[1.483, 1.599], [1.483, 1.531], [1.496, 1.494]], "C–N": [[1.45, 1.465], [1.45, 1.463]]}, "angles_free_and_adsorbed_deg": {"at its bonded N": [[112.9, 120.3, 120.3], [108.1, 114.1, 117.0]]}, "largest_move_in_the_slab_but_for_H_ang": {"O": 0.23}, "shortest_distance_to_its_periodic_images_ang": 10.56}, "parts_of_the_energy_eV": {"straining_the_slab": 0.83, "straining_the_adsorbate": 2.09, "joining_the_two_in_those_shapes": -4.72}, "rVV10's_term_within_the_whole_eV": -0.44, "bader_charges_e": {"net_on_the_adsorbate's_atoms": 0.04, "at_its_closest_bonds_before_and_after": {"adsorbate Si (which had bonds to 3 H and 1 N)": [2.9, 2.99], "surface O (which had bonds to 3 Y)": [-1.44, -1.59], "adsorbate N (which had bonds to 2 C and 1 Si)": [-1.54, -1.4], "surface Y (which had bonds to 5 O)": [2.18, 2.17]}}, "dipole_of_the_free_adsorbate_debye": 1.03, "shift_of_the_vacuum_level_on_adsorption_eV": 0.1, "other_relaxed_structures": [{"binding": "Its N is bonded to 1 Y of the surface; its Si is bonded to 1 O of the surface; 1 of its H is bonded to 1 Y of the surface.", "closest_bonds": ["adsorbate N (which had bonds to 2 C and 1 Si) to surface Y (which had bonds to 5 O), 2.51 Å", "adsorbate Si (which had bonds to 3 H and 1 N) to surface O (which had bonds to 3 Y), 1.69 Å"], "energy_from_the_same_zero_eV": -1.75}, {"binding": "Its N is bonded to 1 Y of the surface; its Si is bonded to 1 O of the surface.", "closest_bonds": ["adsorbate N (which had bonds to 2 C and 1 Si) to surface Y (which had bonds to 5 O), 2.41 Å", "adsorbate Si (which had bonds to 3 H and 1 N) to surface O (which had bonds to 3 Y), 1.70 Å"], "energy_from_the_same_zero_eV": -1.6}], "structure": {"about": "In Å, from the slab's nearest atom, with z along the outward normal.", "cell_ang": [[14.966, 0.0, 0.0], [-7.483, 12.961, 0.0], [0.0, 0.0, 29.0]], "adsorbate": ["Si 1.00 -0.72 1.20", "H 0.20 -2.08 0.94", "H 1.96 0.47 1.13", "H 0.54 -0.62 2.62", "C 3.70 -1.36 1.75", "N 2.51 -1.86 1.06", "C 2.33 -3.26 1.43", "H 4.62 -1.86 1.39", "H 3.66 -1.55 2.83", "H 3.80 -0.29 1.58", "H 3.20 -3.87 1.13", "H 2.19 -3.40 2.51", "H 1.43 -3.66 0.95"], "nearest_atoms_of_the_slab": ["O 0.00 0.00 0.00", "Y -0.33 -2.04 -1.16", "Y 1.71 1.05 -1.28", "O 3.70 0.41 -0.85", "Y 3.71 -1.72 -1.32", "O 3.69 -3.97 -1.61", "Y 1.91 -5.45 -1.22", "O -2.13 -3.21 -0.65", "O 0.26 -4.03 -1.88", "O 1.97 3.10 -0.53", "O 1.62 -1.24 -2.00", "O 5.96 -1.09 -1.50", "O 3.63 -6.64 -0.64", "O 0.10 -6.63 -0.65", "Y 5.61 1.21 -1.27", "Y 5.33 -5.51 -1.46"]}}, "orbital_levels_from_the_vacuum_eV": {"about": "A thin slab's edges differ from a thick crystal's, and may be those of either face. An empty level within 1.2 eV of the vacuum is left out.", "r²SCAN+rVV10": {"clean_slab_over_the_whole_zone": {"highest_filled": -5.7, "lowest_empty": -2.19}, "free_adsorbate": {"highest_filled": -5.36}, "with_the_adsorbate_on_the_mesh": {"highest_filled": -5.8, "lowest_empty": -2.26, "shares_of_those_on_the_adsorbate": [0.03, 0.03]}}, "HSE06": {"clean_slab_over_the_whole_zone": {"highest_filled": -6.37, "lowest_empty": -1.99}, "free_adsorbate": {"highest_filled": -6.06}, "with_the_adsorbate_on_the_mesh": {"highest_filled": -6.38, "lowest_empty": -2.06, "shares_of_those_on_the_adsorbate": [0.62, 0.03]}}}, "runs_below": "They are those on the slab with its adsorbate, and any that ran out of memory. The references' had like inputs, and are left out with their warnings. The first steps were stopped after six on purpose, which the DFT code can call a failure.", "run_times": ["relaxations with a learned potential, and not DFT (133 atoms): 33 s on one shared H100.", "search for poses with the learned potential PET-MAD-S 1.6.0 and D3 (133 atoms): 1,148 s on 16 vCPUs (Intel Xeon).", "r²SCAN+rVV10 first steps from several poses in the DFT code, 3 runs (133 atoms): 356 to 979 s each on 8 vCPUs (AMD EPYC).", "r²SCAN+rVV10 relaxation, 4 runs (133 atoms): 163 to 270 s each on 8 vCPUs (AMD EPYC).", "r²SCAN+rVV10 single point, 3 runs (133 atoms): 193 to 312 s each on 16 vCPUs (AMD EPYC).", "rev-vdW-DF2 and RPBE single points (133 atoms): 105 s on 8 vCPUs (AMD EPYC).", "HSE06 single point (133 atoms): 18 s on one H200.", "ωB97M-V single point (133 atoms): 36 s on one H200."]}